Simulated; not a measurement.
{"film": "amorphous In–Ga–Zn oxide (In:Ga:Zn = 3:1:1)", "defect": "an oxygen vacancy", "method": "Plane-wave PAW DFT in VASP 6.6.1, with the potentials In_d, Ga_d_GW, Zn, O and H, at 450 eV, in a periodic amorphous cell of about 72 metal atoms, made self-consistent at the one k-point (¼, ¼, ¼). Each run begins with a rough one in PBEsol, which in a charged cell gives a BRMIX warning, as it starts from neutral atoms. Every run is a single point at a structure that r²SCAN relaxed in our DFT code, in a cell that a learned potential had quenched. A defect's structure is a minimum from a search about one site. It needn't be the lowest there, nor its charge the stable one. The cell has one defect for about 100 O, and a uniform background cancels any charge. Its O are matched to the perfect film's by the least movement, which also names any vacant site, and a distance from the defect is from the nearest of that site and its H. r²SCAN and LAK are meta-GGAs, and HSE06 is a screened hybrid. A shift is a core electron's binding energy, as XPS sees it, less its element's mean in the perfect cell. An initial-state shift has no hole, and is that of the depth of r²SCAN's 1s level, for the metals too. A shift with the hole comes from the cost in total energy of taking an electron from one atom's O 1s, In 3d, Ga 2p or Zn 2p shell and out of the cell, while the valence electrons relax, without spin, and the atoms and the other core electrons are held. That cost less the 1s level's depth is set against its mean over eight O, or two atoms of that metal, drawn at random from the perfect cell, and the difference is added to the initial-state shift. A defect's cell is aligned with the perfect one on the levels of the half of the atoms that lie furthest from the defect. The atoms described are any hydroxyl's O, the nearest metal to any H on metal and, where electrons are trapped, the nearby metal or pair of metals whose spheres gain most s electrons in r²SCAN. Beside an H, those must also match the metals that hold the electrons in our DFT code. If that leaves no O or no metal, the most changed one is added, which is that within 4 Å whose 1s level the defect moves most, up or down. In, Ga and Zn count as bonded to O within 2.65, 2.35 and 2.5 Å, and to H within 2.45, 2.2 and 2.25, and H to O within 1.3.", "film's_making": "The film is modelled by 8 cubic, periodic and stoichiometric cells of 168 atoms, with no surface and no hydrogen of their own. A learned potential cooled each from a melt, at 10 K/ps from 1,900 to 700 K, at no pressure. r²SCAN relaxed the cells to zero pressure, though a cube keeps a shear stress of about 1 GPa, and aged them: it put a vacancy (neutral, and +2) or a proton at each O, or a hydride beside each metal atom, relaxed, undid that and relaxed again, and kept any form that was over 0.04 eV lower with no O–O or metal–metal bond. A wider search can still find lower ones. A sputtered or ALD film isn't made so, and its structure may differ.", "known_errors": "An initial-state shift can have the wrong sign beside a defect: in our first 450 or so defects, r²SCAN's hole added 0.4 to 1.0 eV at a hydroxyl, and took 0.3 to 1.0 eV from a metal with trapped electrons, 0.2 ± 0.1 from a hydride's metal and 0.1 ± 0.2 from an O beside a vacancy. Beside a charged defect that was alone, with no free carriers, the shifts would be roughly 0.2 eV higher for each positive charge and lower for each negative one, which can be 100% of them, and that isn't added. The few drawn atoms leave the zero of the shifts with a hole unsure by about 0.04 eV, or 8% of a shift of 0.5 eV. In five defects' cells, a cutoff of 600 eV or four k-points moved r²SCAN's shifts by at most 0.01 eV, or 2% of their mean size. Between gases, such shifts were within about 5% of those of PySCF with all electrons, though each metal had only two or three gases. No larger cell was tried, and no second code has repeated a film.", "lab_check": "Against hydroxyls' measured O 1s shifts in eight crystalline hydroxides and oxyhydroxides, r²SCAN's were 14% (0.16 eV) off on average, mostly too small, which passes our bar of 25%. LAK's and HSE06's were 12% off. In amorphous InGaZnO₄, ZnGa₂O₄ and ZnAl₂O₄, seven separations of O 1s from a metal's line, less the same in that metal's own oxide, were 92% (0.23 eV) off in r²SCAN, which misses that bar, though the sources themselves scatter by 0.1 to 0.3 eV. The shifts of metal–metal bonds in GaSe and InSe had the right sign and were 33% too small, but are too few for a test. No shift at a vacancy or a hydride was checked.", "series": "XPS shifts: oxygen vacancies in amorphous In–Ga–Zn oxide (In:Ga:Zn = 3:1:1)", "cell": {"name": "cell 3, site 154", "atoms_with_no_defect": "In42 Ga14 Zn14 O98", "side_Å": 13.0, "film's_density_g/cm³": 6.27}, "charge": "0", "metals_about_the_vacant_site_in_the_perfect_film": "In4", "atoms_within_4_Å_of_the_defect_or_described_below,_by_their_numbers_in_this_cell,_xyz_in_Å": "the vacant site: 0.00 0.00 0.00; In 31: 0.80 -1.67 -0.42; In 28: 0.85 0.04 1.86; In 24: 1.70 1.44 -1.25; O 160: -0.13 1.16 -2.29; O 163: -0.93 -1.44 -1.94; In 34: -2.07 0.29 -1.54; O 120: 1.99 1.58 0.80; O 75: 1.86 -0.69 -2.13; O 95: -2.91 0.92 0.26; O 108: -0.45 1.58 2.71; O 93: -0.43 -3.31 0.05; O 147: -0.63 3.39 0.06; O 106: -1.34 -1.66 2.76; In 26: 0.29 -0.62 -3.54; O 119: 1.73 -2.08 2.46; O 126: -3.16 -2.18 -0.06", "atoms": [{"line": "O 1s of atom 163", "is": "the most changed O within 4 Å", "neighbours_(and_how_many_O_each_metal_has)": "In at 2.11 Å (5 O), In at 2.14 Å (6 O), In at 2.18 Å (6 O), In at 2.31 Å (4 O)", "from_the_defect_Å": 2.59, "in_the_perfect_film": "In at 2.11 Å (6 O), In at 2.13 Å (6 O), In at 2.14 Å (6 O), In at 2.40 Å (6 O)", "moved_from_there_Å": 0.22, "initial-state_shift_in_r²SCAN_eV": 0.34, "of_which_the_change_from_the_perfect_film_eV": 0.47, "shift_with_the_hole_eV": {"r²SCAN": 0.17, "LAK": 0.16, "HSE06": 0.18}}, {"line": "In 3d of atom 31", "is": "a metal with a share of the trapped electrons", "neighbours": "O at 2.11, 2.24, 2.27 and 2.31 Å; nearest metal In at 2.85 Å", "from_the_defect_Å": 1.9, "in_the_perfect_film": "O at 2.06, 2.12, 2.14, 2.27, 2.33 and 2.40 Å; nearest metal Zn at 3.00 Å", "moved_from_there_Å": 0.25, "s_electrons_gained_in_r²SCAN": 0.13, "initial-state_shift_in_r²SCAN_eV": 0.52, "of_which_the_change_from_the_perfect_film_eV": 0.41, "shift_with_the_hole_eV": {"r²SCAN": -0.05, "LAK": -0.09, "HSE06": -0.1}}, {"line": "In 3d of atom 28", "is": "a metal with a share of the trapped electrons", "neighbours": "O at 2.19, 2.19, 2.20 and 2.37 Å; nearest metal In at 2.85 Å", "from_the_defect_Å": 2.05, "in_the_perfect_film": "O at 2.09, 2.13, 2.16, 2.20 and 2.25 Å; nearest metal Zn at 2.94 Å", "moved_from_there_Å": 0.21, "s_electrons_gained_in_r²SCAN": 0.11, "initial-state_shift_in_r²SCAN_eV": 0.48, "of_which_the_change_from_the_perfect_film_eV": 0.35, "shift_with_the_hole_eV": {"r²SCAN": -0.04, "LAK": -0.08, "HSE06": -0.08}}], "other_atoms_within_4_Å": {"columns": "the atom (and its neighbours), its distance from the defect in Å, its initial-state shift in r²SCAN, and the change in that from the perfect film, in eV", "rows": ["In 24 (5 O, was 6 O) 2.56 0.21 0.18", "O 160 (In4) 2.57 0.08 0.40", "In 34 (5 O, was 6 O) 2.59 0.60 0.15", "O 120 (In3) 2.66 -0.10 0.28", "O 75 (In3Zn) 2.91 0.12 0.18", "O 95 (In3) 3.06 0.09 0.20", "O 108 (In2Zn2) 3.17 -0.02 -0.01", "O 93 (In4) 3.34 -0.05 -0.08", "O 147 (In3) 3.45 -0.20 0.03", "O 106 (InZn2) 3.49 -0.10 -0.06", "In 26 (6 O) 3.61 0.14 0.23", "O 119 (In2Zn2, was In3Zn) 3.66 0.09 -0.28", "O 126 (In3) 3.84 -0.13 -0.06"]}, "initial-state_shifts_in_r²SCAN_of_the_cell's_97_O": {"mean_change_from_the_perfect_film_of_the_11_within_4_Å_eV": 0.1, "greatest_eV": {"here": 1.01, "at_the_same_sites_in_the_perfect_film": 0.94}, "number_over_+0.8_eV": {"here": 3, "at_the_same_sites_in_the_perfect_film": 3}}, "mean_seconds_for_one_hole_on_16_vCPUs,_with_the_last_two_starting_from_r²SCAN's_orbitals": {"the start in PBEsol": 236, "r²SCAN": 498, "LAK": 694, "HSE06": 2576}, "run_times": ["r²SCAN ground state, with core levels and field gradients, in VASP, 2 runs (167 to 168 atoms): 531 to 656 s each on 16 vCPUs (Intel Xeon).", "single points with a core hole in r²SCAN, then LAK, then HSE06, in VASP, 3 runs (167 atoms): 3,254 to 4,875 s each on 16 vCPUs (AMD EPYC, Intel Xeon).", "LAK ground state, with core levels and field gradients, in VASP (167 atoms): 998 s on 16 vCPUs (AMD EPYC).", "HSE06 ground state, with core levels and field gradients, in VASP (167 atoms): 2,410 s on 16 vCPUs (Intel Xeon)."]}